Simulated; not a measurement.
{"formula": "BiSbTeSe2", "space_group": "R3m", "property": "relaxed structure and ground state", "method": {"name": "revPBE", "program": "dft", "in_general": "The crystal is relaxed with density functional theory in a plane-wave PAW code, using revPBE, a GGA functional, with spin. DFT starts from a learned potential's guess (PET-MAD or PET-OMat) where that lies near the starting structure, and from the starting structure too where the guess goes far. A few collinear magnetic orders are tried wherever a moment survives, and the relaxation keeps the starting symmetry unless such an order lowers it. All this is at 0 K, for perfectly ordered crystals, without zero-point energy, spin–orbit coupling, a Hubbard U or long-range dispersion forces.", "caveats": ["Spin–orbit coupling, which is left out, may narrow or close this gap. In our tests on 266 insulators with bismuth, pooled over methods from PBE and r²SCAN to hybrids and G₀W₀, it took 0.45 eV off the gap in the median, and up to 1.7.", "The real crystal has Bi and Sb mixed on one site, and Te and Se on another. This is an ordered model of it, with one element in each plane."]}, "caution": "Some of these results are doubtful; see the notes after them.", "values": {"volume_Å3_per_atom": 40.33, "density_g_per_cm3": 5.08, "formation_energy_eV_per_atom": -0.277, "band_gap_eV": 0.76, "least_direct_gap_eV": 1.17, "magnetic_order": "none"}, "structure": {"cell": {"a": 4.244, "c": 38.774}, "sites": [["Bi", "3a", 0, 0, 0], ["Sb", "3a", 0, 0, 0.2356], ["Te", "3a", 0, 0, 0.8571], ["Se", "3a", 0, 0, 0.3732], ["Se", "3a", 0, 0, 0.6163]], "relaxed_in": "revPBE", "starting_structure": "a calculated one, made by putting other elements into a structure from the Materials Project or the Crystallography Open Database and relaxing it with the learned potential PET-OMat", "before_relaxation": {"space_group": "R3m", "cell": {"a": 4.245, "c": 30.611}, "sites": [["Bi", "3a", 0, 0, 0], ["Sb", "3a", 0, 0, 0.2125], ["Te", "3a", 0, 0, 0.8232], ["Se", "3a", 0, 0, 0.3838], ["Se", "3a", 0, 0, 0.6046]]}}, "notes_on_the_results": {"notes": ["Relaxed BiSbTeSe₂: space group R3m, 5 atoms in the primitive cell, 40.33 Å³ per atom, 5.08 g/cm³", "Neighbours: Bi has 6 Se (3 at 2.90 and 3 at 3.13 Å) [BiSe₆ octahedron, angles 85 to 94°]. Sb has 3 Te at 3.01 Å and 3 Se at 3.06 Å [SbTe₃Se₃ octahedron]. Te has 3 Sb at 3.01 Å. Se1 has 3 Bi at 2.90 Å. Se2 has 3 Sb at 3.06 Å and 3 Bi at 3.13 Å.", "The strongest bonds, judged by their lengths, form layers, and the shortest contact between those is Te–Se at 6.33 Å.", "DFT ends in this structure from a learned potential's guess, which lay near the starting structure.", "Formation energy: −0.277 eV per atom, from rhombohedral Bi (space group R-3m), rhombohedral Sb (space group R-3m), trigonal Te (space group P3_121) and trigonal Se (space group P3_121).", "Magnetism: no moments survive from a start with parallel spins.", "Band gap (revPBE): 0.76 eV, indirect, from a point near k = (0.1, 0.11, 1.36) to Γ. The least direct gap is 1.17 eV, at Γ. Spin–orbit coupling, which is left out, may narrow or close this gap. In our tests on 266 insulators with bismuth, pooled over methods from PBE and r²SCAN to hybrids and G₀W₀, it took 0.45 eV off the gap in the median, and up to 1.7. Here k is in the reciprocal axes of the conventional cell."], "on_the_method": {"caveats": ["Its layers, chains or molecules are all but unbound in this functional, so its volume probably depends on where the relaxation stopped."]}}, "run_times": {"this_calculation": ["revPBE single point (5 atoms, 100 k-points, spin-polarised): 11 s on 4 vCPUs (AMD EPYC).", "revPBE relaxation, 3 runs (5 atoms): from 14 s (98 k-points, 7 steps) to 27 s (121 k-points, 14 steps) on 4 vCPUs (AMD EPYC), summing to 57 s.", "revPBE single point with band energies, 3 runs (5 atoms, 128 k-points): from 8 s (bands at 15 k-points) to 14 s (bands at 89 k-points) on 4 vCPUs (AMD EPYC), summing to 32 s.", "Together these used 6.7 vCPU-minutes."]}}